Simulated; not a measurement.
{"material": "amorphous Sn₄₆In₃₉Ga₁₅ oxide", "family": "amorphous oxide semiconductors", "design": {"base": "Sn", "second": "Ga", "second_percent": 15, "third": "In", "third_percent": 39, "fourth": null, "fourth_percent": 0}, "nominal_atomic_percent": {"Ga": 5.49, "In": 14.29, "O": 63.37, "Sn": 16.85}, "method": "One cell of this glass, which learned potentials quenched from the melt and DFT then relaxed. One cell's values scatter about the glass's. Springs kept the hot anions from pairing. So fast a quench leaves more disorder than a real glass has, and the composition may really crystallise or unmix. VASP then calculated the cells in r²SCAN+rVV10 at one k-point, without spin. A cell counts as relaxed if no force is over 0.15 eV/Å. A learned potential proposes how the ions follow a strain or a field, and directions in which it slides are pinned. That can leave one cell's modulus a fifth too high. The moduli are Voigt's averages, an upper bound. Neighbours are counted within 1.32 times the cation's usual distance to its three nearest anions, and their means are over the cations. The mean bond length averages each kind of bond's median. The formation energy is from the elements' crystals and molecules, whose runs had their own cutoff and k-meshes, with no correction. The electrons' responses are plain r²SCAN's. ε∞ is from our DFT code, by perturbation theory on a 3×3×3 mesh, with the cells as VASP had relaxed them. The ions' part of κ is VASP's, with Born charges from a finite field at one k-point. The spectrum is VASP's, of independent electrons on a 3×3×3 mesh, with the empty bands raised by HSE06's shift. Tauc's line is fitted where α is 30,000 to 200,000 per cm, and no gap is given where it ends well below the cells' lowest transitions. The index is at 633 nm, from our DFT code's ε∞, with that spectrum's dispersion.", "check_against_measurements": {"summary": "Against measurements on dense films and bulk glasses of oxides and oxynitrides, this method's mean error, and its root-mean-square error in a change, were: density 1% low and 5% (45 cases); Young's modulus 18% low and 21% (29 cases); index 1% high and 3% (34 cases); dielectric constant κ 3% low and 37% (76 cases); Tauc gap 13% low and 23% (31 cases, and 1 with no value). Over amorphous materials of all sorts, they were 1% high and 2% for 50 bond lengths, and 1% high and 13% for 53 coordination numbers. No formation energy or thermal conductivity was compared. Those cases had ε∞ from VASP's finite field at one k-point, so the index and κ with our DFT code's ε∞ haven't been compared with measurements.", "properties": {"density": {"bar": "met", "least_change_taken_as_resolved": "12%"}, "Young's modulus": {"bar": "missed, with an error in a change of 21% (23% among films), against a bar of 11% and 64% for predicting no change", "least_change_taken_as_resolved": "26%"}, "refractive index": {"bar": "missed, with an error in a change of 4.1% among films, against a bar of 3.5% and 19% for predicting no change", "least_change_taken_as_resolved": "7%"}, "dielectric constant κ": {"bar": "missed, with an error in a change of 37% (45% among films), against a bar of 15% and 90% for predicting no change", "least_change_taken_as_resolved": "57%"}, "mean bond length": {"bar": "missed, with an error in a change of 2.7% among films, against a bar of 2% and 22% for predicting no change", "least_change_taken_as_resolved": "4%"}, "mean coordination number": {"bar": "missed, with an error in a change of 13% (15% among films), against a bar of 10% and 69% for predicting no change", "least_change_taken_as_resolved": "17%"}}}, "atoms_in_the_cell": {"Ga": 5, "In": 15, "O": 64, "Sn": 17}, "density_g_per_cm3": 6.284, "youngs_modulus_gpa": 93.993, "mean_coordination": 5.595, "mean_bond_length_angstrom": 2.079, "formation_energy_ev_per_atom": -1.777, "static_dielectric_constant": 13.211, "refractive_index": 2.082, "tauc_gap_ev": 2.399, "bulk_modulus_gpa": 102.139, "shear_modulus_gpa": 34.9, "electronic_dielectric_constant": 4.116, "hse06_gap_between_levels_at_gamma_ev": 2.122, "failures": [], "structure_from_the_learned_potential": {"cubic_cell_side_angstrom": 11.063, "positions_angstrom": {"Ga": [[6.734, 6.458, 1.118], [10.204, 9.718, 7.303], [9.986, 4.707, 4.939], [10.568, 8.057, 4.568], [7.239, 4.114, 6.017]], "In": [[4.793, 10.739, 10.012], [3.182, 0.797, 5.281], [7.397, 0.486, 0.968], [9.212, 6.544, 7.437], [2.953, 6.133, 6.577], [4.424, 2.972, 7.623], [1.796, 0.785, 8.948], [3.749, 3.612, 3.33], [7.233, 2.301, 9.035], [10.147, 10.325, 10.384], [6.425, 10.959, 7.026], [7.604, 3.843, 2.924], [10.454, 10.402, 2.702], [2.714, 0.316, 1.612], [7.411, 8.552, 9.558]], "O": [[3.159, 10.654, 3.519], [2.702, 1.661, 7.196], [0.364, 0.92, 10.448], [6.568, 10.052, 10.734], [8.98, 4.761, 6.475], [7.941, 7.068, 10.907], [10.13, 6.38, 9.227], [3.25, 1.18, 10.606], [3.297, 4.364, 0.771], [5.076, 10.986, 5.463], [3.254, 10.288, 8.771], [7.557, 10.82, 5.081], [6.694, 7.415, 2.691], [2.076, 10.126, 5.912], [1.688, 5.259, 9.959], [1.321, 3.997, 2.717], [9.657, 1.055, 3.603], [2.786, 4.218, 7.25], [5.178, 5.847, 6.009], [3.96, 1.999, 2.03], [9.126, 10.385, 1.135], [8.12, 1.101, 7.424], [7.339, 5.206, 4.523], [4.308, 6.549, 8.373], [0.449, 2.504, 8.335], [0.67, 10.076, 8.288], [10.654, 3.707, 0.353], [1.674, 7.329, 5.168], [6.415, 8.003, 5.206], [6.112, 1.839, 10.887], [5.417, 1.17, 8.404], [4.695, 2.389, 4.76], [3.248, 5.282, 4.426], [0.822, 0.921, 2.205], [1.849, 2.337, 4.668], [7.321, 6.997, 8.051], [3.782, 8.198, 6.368], [10.34, 10.814, 5.926], [6.388, 3.626, 7.52], [9.105, 9.462, 8.767], [8.708, 1.207, 10.227], [2.068, 6.485, 1.996], [0.707, 4.838, 5.6], [8.767, 3.855, 9.509], [3.733, 9.761, 0.792], [5.944, 9.263, 8.12], [6.36, 10.53, 2.718], [4.568, 3.879, 9.609], [5.458, 4.806, 2.742], [0.748, 9.024, 3.521], [10.494, 2.642, 5.577], [9.718, 3.808, 3.338], [10.491, 6.307, 3.945], [10.865, 6.261, 0.623], [1.547, 7.321, 8.051], [7.783, 4.904, 1.126], [0.459, 8.921, 10.906], [7.524, 2.496, 5.023], [10.083, 8.073, 6.368], [6.915, 1.977, 2.448], [4.052, 7.863, 3.317], [2.78, 7.453, 10.591], [9.189, 8.908, 3.644], [5.022, 6.685, 0.428]], "Sn": [[2.658, 8.937, 4.399], [3.739, 5.694, 10.061], [5.627, 7.512, 7.101], [2.327, 9.072, 7.59], [1.249, 4.823, 0.845], [7.255, 9.122, 3.787], [0.14, 2.371, 3.464], [9.05, 1.172, 5.592], [10.252, 2.471, 9.91], [4.379, 2.728, 0.2], [9.234, 5.397, 10.83], [0.788, 7.22, 10.0], [6.136, 1.065, 4.081], [3.546, 7.843, 1.333], [1.23, 3.097, 6.551], [1.422, 5.82, 3.828], [5.587, 6.322, 4.089]]}}, "structure_relaxed_by_dft": {"cubic_cell_side_angstrom": 11.055, "positions_angstrom": {"Ga": [[6.72, 6.426, 1.126], [10.184, 9.707, 7.288], [9.978, 4.716, 4.934], [10.569, 8.059, 4.56], [7.225, 4.121, 6.016]], "In": [[4.792, 10.716, 9.99], [3.179, 0.803, 5.278], [7.392, 0.487, 0.972], [9.202, 6.537, 7.44], [2.936, 6.128, 6.573], [4.428, 2.962, 7.612], [1.802, 0.794, 8.95], [3.743, 3.608, 3.332], [7.239, 2.307, 9.027], [10.138, 10.332, 10.36], [6.434, 10.944, 7.028], [7.602, 3.827, 2.927], [10.45, 10.388, 2.677], [2.719, 0.318, 1.602], [7.395, 8.537, 9.563]], "O": [[3.182, 10.655, 3.512], [2.7, 1.657, 7.194], [0.382, 0.929, 10.456], [6.563, 10.046, 10.734], [8.971, 4.757, 6.477], [7.928, 7.051, 10.903], [10.121, 6.372, 9.226], [3.265, 1.189, 10.599], [3.289, 4.353, 0.772], [5.068, 10.979, 5.475], [3.236, 10.273, 8.777], [7.553, 10.806, 5.077], [6.682, 7.411, 2.69], [2.07, 10.126, 5.905], [1.684, 5.249, 9.947], [1.32, 3.998, 2.721], [9.647, 1.051, 3.588], [2.791, 4.213, 7.245], [5.183, 5.828, 6.009], [3.973, 1.992, 2.037], [9.116, 10.377, 1.122], [8.133, 1.103, 7.418], [7.335, 5.211, 4.509], [4.303, 6.553, 8.368], [0.44, 2.514, 8.325], [0.653, 10.085, 8.285], [10.666, 3.69, 0.364], [1.661, 7.337, 5.166], [6.408, 8.005, 5.213], [6.139, 1.874, 10.89], [5.424, 1.164, 8.403], [4.695, 2.399, 4.776], [3.254, 5.288, 4.423], [0.832, 0.92, 2.208], [1.851, 2.342, 4.662], [7.305, 6.985, 8.048], [3.776, 8.197, 6.359], [10.334, 10.792, 5.892], [6.386, 3.627, 7.53], [9.079, 9.45, 8.755], [8.715, 1.204, 10.213], [2.064, 6.488, 1.991], [0.717, 4.843, 5.605], [8.767, 3.859, 9.509], [3.729, 9.748, 0.779], [5.921, 9.257, 8.126], [6.343, 10.513, 2.718], [4.563, 3.875, 9.598], [5.453, 4.805, 2.725], [0.766, 9.025, 3.5], [10.491, 2.636, 5.578], [9.713, 3.803, 3.331], [10.484, 6.305, 3.932], [10.855, 6.254, 0.636], [1.528, 7.32, 8.043], [7.783, 4.875, 1.126], [0.436, 8.916, 10.91], [7.514, 2.494, 5.021], [10.065, 8.06, 6.36], [6.912, 1.964, 2.451], [4.049, 7.846, 3.316], [2.769, 7.445, 10.583], [9.183, 8.901, 3.628], [5.013, 6.672, 0.419]], "Sn": [[2.665, 8.941, 4.394], [3.73, 5.686, 10.045], [5.616, 7.508, 7.096], [2.313, 9.069, 7.58], [1.251, 4.823, 0.846], [7.25, 9.111, 3.785], [0.138, 2.367, 3.458], [9.046, 1.169, 5.579], [10.252, 2.473, 9.908], [4.394, 2.732, 0.207], [9.227, 5.396, 10.829], [0.779, 7.222, 9.997], [6.123, 1.06, 4.081], [3.545, 7.836, 1.328], [1.231, 3.095, 6.549], [1.425, 5.825, 3.823], [5.573, 6.316, 4.087]]}}, "run_times": ["r²SCAN response to a field in our DFT code, 4 runs (101 atoms): 29 to 32 s each on one H100."]}